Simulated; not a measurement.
{"material": "amorphous In₇₂Zn₂₈ oxide", "nominal_atomic_percent": {"In": 30.51, "O": 57.63, "Zn": 11.86}, "how_its_cells_were_made": "The learned potential PET-MAD-S 1.6 cooled 6 melts of about 98 atoms (starting temperature 3100 to 3700 K) at 69 to 250 K/ps, with its pressure corrected to DFT's, to 45% of their starting temperature, and then to 300 K in a few ps. VASP, in r²SCAN+rVV10 without spin, then relaxed each glass's atoms and volume at 0 K. Springs kept the hot anions from pairing. So fast a quench leaves more disorder than a real glass has, and the composition may really crystallise or unmix.", "cell": "Number 5 of 6. One cell's values scatter about the glass's.", "atoms_in_the_cell": {"In": 30, "O": 57, "Zn": 12}, "structure": {"method": "A learned potential's quench, last relaxed in r²SCAN+rVV10 by our DFT code.", "cubic_cell_side_angstrom": 10.869, "positions_angstrom": {"In": [[9.05, 6.71, 2.09], [1.12, 3.08, 9.02], [5.62, 5.68, 4.27], [5.31, 7.05, 6.91], [8.51, 0.13, 5.3], [3.25, 8.49, 4.06], [8.93, 3.69, 0.09], [6.08, 4.56, 1.29], [5.65, 2.61, 5.95], [0.08, 2.77, 5.53], [0.74, 5.63, 10.75], [2.44, 5.16, 7.08], [8.62, 9.74, 1.83], [4.08, 1.42, 8.57], [1.0, 8.73, 1.09], [9.52, 0.84, 10.22], [3.22, 2.74, 0.97], [4.32, 10.11, 0.8], [0.19, 3.37, 2.41], [6.1, 4.02, 8.93], [0.67, 0.1, 7.02], [8.19, 7.97, 5.13], [3.01, 3.81, 4.2], [8.36, 4.66, 5.27], [6.56, 10.26, 8.45], [3.2, 6.19, 1.86], [3.75, 6.45, 9.7], [0.22, 9.92, 3.99], [9.74, 8.6, 9.46], [2.97, 0.74, 3.71]], "O": [[9.39, 0.15, 3.38], [4.37, 4.64, 2.79], [7.36, 4.91, 10.42], [1.05, 0.83, 5.05], [5.73, 6.18, 8.75], [10.19, 10.04, 0.36], [1.96, 9.85, 2.87], [7.11, 3.57, 7.14], [9.65, 1.27, 6.58], [2.05, 2.35, 2.73], [6.73, 10.68, 1.44], [4.47, 3.31, 7.86], [9.48, 3.13, 3.96], [0.61, 6.2, 6.55], [7.08, 6.34, 5.85], [8.39, 10.17, 9.24], [4.87, 6.15, 0.54], [10.41, 4.43, 9.46], [2.27, 7.12, 0.24], [1.0, 4.28, 4.27], [7.79, 7.84, 0.64], [4.27, 1.05, 1.84], [9.96, 9.15, 5.59], [8.81, 7.03, 8.44], [4.47, 10.25, 4.32], [4.91, 7.55, 4.9], [1.57, 3.21, 6.99], [5.11, 3.16, 10.84], [2.64, 0.03, 7.92], [10.51, 7.36, 0.06], [3.98, 5.04, 5.66], [9.4, 6.33, 4.27], [5.66, 0.84, 7.19], [6.96, 6.02, 2.58], [3.9, 2.15, 4.95], [7.39, 2.87, 1.52], [10.02, 4.99, 1.45], [2.25, 4.97, 9.21], [4.42, 8.42, 2.06], [10.31, 8.41, 2.57], [10.39, 2.3, 0.68], [2.57, 1.95, 10.03], [3.25, 7.09, 7.76], [6.63, 3.84, 4.42], [7.38, 8.8, 3.36], [9.69, 4.06, 6.73], [0.45, 9.21, 8.21], [8.14, 2.25, 9.53], [6.85, 1.12, 4.5], [5.25, 0.22, 9.98], [2.43, 9.81, 0.03], [1.93, 4.46, 1.2], [2.02, 6.88, 3.43], [1.99, 9.04, 5.73], [0.23, 1.14, 8.89], [7.29, 9.58, 6.27], [5.06, 9.03, 7.63]], "Zn": [[7.43, 6.75, 9.82], [6.13, 10.53, 3.3], [1.68, 0.12, 9.73], [5.4, 10.16, 5.95], [7.75, 2.4, 3.33], [8.69, 2.59, 7.69], [6.21, 7.75, 1.88], [9.97, 5.61, 7.85], [3.04, 9.06, 7.47], [6.16, 1.51, 0.63], [0.51, 8.08, 6.63], [0.5, 6.17, 4.49]]}}, "density": {"method": "The volume that VASP's r²SCAN+rVV10 gave after the learned potential's quench.", "known_error": "It was 4% from the measured density (root mean square) in 45 oxide glasses and dense films.", "g_per_cm3": 6.65}, "thermal_conductivity": {"method": "Calculated by the harmonic theory of Allen and Feldman, in r²SCAN+rVV10 without spin, by our plane-wave PAW DFT code. That relaxed the cell's atoms again at its volume, to 0.003 eV/Å, and found its force constants by perturbation theory, at 500 eV and Γ. They were interpolated to 4×4×4 wavevectors, with the long-ranged forces of the Born charges. A mode's diffusivity sums its couplings to the others by the heat flux, and we gave that sum's delta function a Gaussian's standard deviation of 1 meV, which is four spacings of the lower half of the modes. The modes have Bose–Einstein statistics, and the structure is frozen at every temperature. Anharmonicity, the long free paths of sound waves, any electrons' heat and a film's interfaces are left out.", "known_error": "It usually reads low, and it failed its check on films. For about 55 bulk oxide glasses at room temperature, it gave a median 0.8 of the measured value, and 0.65 to 1.1 for eight in ten. About a quarter of those were measured as diffusivities, which we multiplied by our own heat capacities. For 19 oxide and nitride films the median was 0.8 too, but that range was 0.5 to 1.6, and it predicted the changes between one laboratory's films no better than assuming none. In–Zn and In–Ga–Zn oxides read 0.45 to 0.75, and no oxide of Hf or Zr could be checked. Other temperatures are nearly unchecked, and the cold values can be much lower still, as Si₃N₄'s was at 100 K.", "at_300_k_w_per_m_k": 0.799, "along_x_y_and_z_at_300_k_w_per_m_k": [0.81, 0.801, 0.786], "by_temperature_w_per_m_k": {"100 K": 0.448, "150 K": 0.589, "200 K": 0.687, "250 K": 0.753, "300 K": 0.799, "400 K": 0.853, "500 K": 0.881, "600 K": 0.898}}, "dielectric_response": {"method": "Perturbation theory in r²SCAN+rVV10 by our DFT code, on a shifted 2×2×2 mesh, with the ions' part from the harmonic modes at Γ. One soft mode can dominate that part in a cell.", "known_error": "These weren't themselves checked against measurements. In 356 oxide cells both constants were a median 2% above those of a method in VASP, whose static constant erred by about 25% against measured oxides. That one was 1.6 to 1.8 times too high for five of nine films with much La or Zr, and only 0.4 to 0.6 of the four highest measured constants, those of Nb₂O₅, SrTa₂O₆, LaLuO₃ and a bismuth borate.", "electronic_dielectric_constant": 4.56, "static_dielectric_constant": 15.3, "mean_born_charges_e": {"In": 3.23, "O": -2.15, "Zn": 2.15}}, "notes_on_the_results": {"remarks": ["3 of the 6 melts showed Bragg peaks at first, and ended amorphous only when cooled again, faster."]}, "run_times": ["r²SCAN+rVV10 relaxation, perturbation theory with a field and Allen–Feldman sums in our DFT code (99 atoms): 724 s on 16 vCPUs (AMD EPYC)."]}